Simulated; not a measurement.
{"formula": "Ba4TiAs4", "space_group": "P4_2/nmc", "property": "band gap", "method": {"name": "HSE06, without phonons or spin–orbit coupling, but for the values that name the coupling", "program": "dft", "known_error": "In our tests on 150 semiconductors to which it gave 1 to 4 eV, HSE06 missed the measured gap by 0.3 eV on average, and was up to about 1 eV too narrow in ionic ones."}, "notes": ["HSE06's band edges were sought on its k-mesh, at points where the ground state's bands lie at or near their edges, and where its own levels pointed to a narrower gap. So a place that symmetry doesn't fix is usually taken from those bands, and is only rough.", "In our tests on 16 gaps under 4 eV, HSE06 with the coupling was 0.2 eV narrower than measured on average, and it can be 1 eV narrower in an ionic crystal.", "Coordinates of k are in the reciprocal axes of the conventional cell."], "caution": "The crystal's structure or ground state is in some doubt; see the notes after the results.", "values": {"band_gap_eV": 1.23, "gap_type": "indirect", "valence_top_at": "Γ", "conduction_bottom_at": "near k = (0, 0, 0.15)", "least_direct_gap_eV": 1.29, "least_direct_gap_at": "near k = (0, 0, 0.09)", "band_gap_with_spin_orbit_eV": 1.14}, "structure": {"origin_choice": 2, "cell": {"a": 9.369, "c": 6.943}, "sites": [["Ba", "8g", 0.25, 0.0242, 0.5767], ["Ti", "2a", 0.75, 0.25, 0.75], ["As", "8g", 0.25, 0.5293, 0.0527]], "relaxed_in": "r²SCAN+rVV10", "starting_structure": "a calculated one from the Alexandria database"}, "ground_state": {"method": "r²SCAN+rVV10", "program": "dft", "energy_above_hull_meV_per_atom": 23, "band_gap_eV": 0.91, "magnetic_order": "none"}, "notes_on_the_results": {"notes": ["At their nearest, the two edges' k-points lie 0.13 Å⁻¹ apart.", "The gap with spin–orbit coupling is HSE06's, less the 0.09 eV that the coupling takes from the gap in r²SCAN on this structure.", "The remaining notes are on the crystal's structure and ground state.", "The crystal lies 23 meV per atom above another structure of this formula, a measured one (COD 1536175) in space group P-43n."]}, "run_times": {"this_property": ["HSE06 single point with band energies (18 atoms, 36 k-points, bands at 6 k-points): 29 s on 32 vCPUs (AMD EPYC).", "r²SCAN single point, 2 runs (18 atoms): 15 s (16 k-points) and 25 s (72 k-points) on 4 vCPUs (AMD EPYC).", "r²SCAN single point with band energies (18 atoms, 16 k-points, bands at 28 k-points): 11 s on 16 vCPUs (AMD EPYC).", "r²SCAN single point with band energies, 2 runs (18 atoms, 16 k-points): 28 s (bands at 15 k-points) and 31 s (bands at 17 k-points) on 4 vCPUs (AMD EPYC).", "r²SCAN+SOC single point with band energies (18 atoms, 16 k-points, with a search for the band edges over many further k-points): 31 s on 16 vCPUs (AMD EPYC).", "Together these used 33 vCPU-minutes.", "Of these, the runs added for a study of the band edges with spin–orbit coupling (methods run: r²SCAN, r²SCAN+SOC) used 18 vCPU-minutes.", "A calculation may also rest on runs that weren't added for it."]}}